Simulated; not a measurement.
{"formula": "NiPt3Se8", "space_group": "R-3m", "property": "one free layer's structure and bands, and the energy to peel it off the crystal", "method": {"name": "r²SCAN+rVV10, with HSE06 for the gap that is marked so", "program": "dft", "known_error": "In our tests its exfoliation energies lay within the wide scatter of measurements for three crystals and 35% under the one measurement for a fourth, the gaps of 11 monolayers were on average a fifth narrower than tunnelling spectra give on a substrate (which itself narrows them), and the ionisation energies of three dichalcogenides were within 0.15 eV of the usual values on a substrate, so that with the narrow gaps their affinities came out 0.4 to 0.6 eV too large, while wide-gap BN's ionisation energy was 1.5 eV too small. Those tests were all without HSE06."}, "notes": ["Those differ slightly, which adds to the error of any difference between the runs, and can by itself fail a check.", "The layer's other figures leave out spin–orbit coupling.", "The shortest contact between the crystal's layers is Se–Se.", "The layer was relaxed with about 14 Å of vacuum between its images, keeping its symmetry, and wasn't tested for distortions or unstable vibrations. Its cell is converged to about 0.3% by its stress, with any steps made between relaxations in fixed cells.", "The space group and the ground state are the bulk crystal's, as are the sizes of the errors in the later notes, though their warnings about the method hold for the layer too."], "caution": "Some of these results are doubtful; see the notes after them.", "structure": {"free_layer": {"layer_group_in_its_standard_setting": "p-3m1", "cell": {"a": 7.275, "b": 7.275, "gamma": 120.0}, "columns": ["element", "x", "y", "height_Å"], "atoms": [["Ni", 0.0, 0.0, 0.0], ["Pt", 0.0, 0.5, 0.0], ["Pt", 0.5, 0.0, 0.0], ["Pt", 0.5, 0.5, 0.0], ["Se", 0.3333, 0.6667, -1.35], ["Se", 0.3209, 0.1604, -1.294], ["Se", 0.8396, 0.1604, -1.294], ["Se", 0.8396, 0.6791, -1.294], ["Se", 0.1604, 0.3209, 1.294], ["Se", 0.1604, 0.8396, 1.294], ["Se", 0.6791, 0.8396, 1.294], ["Se", 0.6667, 0.3333, 1.35]], "relaxed_in": "r²SCAN+rVV10"}, "bulk_crystal": {"cell": {"a": 7.296, "c": 17.056}, "sites": [["Ni", "3a", 0, 0, 0], ["Pt", "9e", 0.5, 0, 0], ["Se", "6c", 0, 0, 0.2548], ["Se", "18h", 0.161, 0.839, 0.0759]], "relaxed_in": "r²SCAN+rVV10", "starting_structure": "a calculated one from the Alexandria database"}}, "values": {"exfoliation_energy_meV_per_Å2": 20.4, "exfoliation_energy_meV_per_atom": 78, "exfoliation_energy_from_a_better_stacking_meV_per_Å2": 23.3, "layer_band_gap_eV": 0.81, "layer_gap_is_direct": false, "layer_least_direct_gap_eV": 1.1, "layer_valence_top_at": "Γ", "layer_conduction_bottom_at": "M", "layer_band_gap_hse06_eV": 1.18, "layer_band_gap_with_spin_orbit_eV": 0.62, "layer_ionisation_energy_eV": 5.77, "layer_electron_affinity_eV": 4.96, "layer_magnetic_order": "none", "layer_thickness_between_outermost_nuclei_Å": 2.7, "layer_strain_when_freed_percent": -0.3, "layer_spacing_in_the_crystal_Å": 5.69, "shortest_contact_between_layers_Å": 3.67}, "ground_state": {"method": "r²SCAN+rVV10", "program": "dft", "energy_above_hull_meV_per_atom": 28, "magnetic_order": "none"}, "notes_on_the_results": {"notes": ["By an estimate from runs of rigid layers, the crystal would gain 2.9 meV/Å² by sliding its layers to another stacking.", "Where the edges lie is less sure than the gap, since other valleys may come close.", "In HSE06, by the DFT code, at the same positions and without spin–orbit coupling, the layer's gap is 1.18 eV, indirect by 0.43 eV. The crystal's gap in HSE06 is zero.", "In the DFT code's r²SCAN+rVV10, the layer's gap is 0.62 eV with spin–orbit coupling and 0.81 eV without.", "The remaining notes are on the crystal's structure and ground state.", "The crystal's relaxation began in space group C2/m with 12 atoms in the primitive cell, and ended within 0.03 Å of the higher symmetry of space group R-3m."]}, "run_times": {"this_property": ["r²SCAN+rVV10 single point, 10 runs (12 atoms): from 13 s (64 k-points, cell with vacuum) to 56 s (768 k-points) on 16 vCPUs (AMD EPYC), summing to 6.5 min.", "r²SCAN+rVV10 single point, 2 runs (12 atoms, cell with vacuum): 11 s (25 k-points) and 14 s (36 k-points) on 4 vCPUs (AMD EPYC).", "r²SCAN+rVV10 relaxation in a fixed cell, 3 runs (12 atoms, 64 k-points, cell with vacuum, 4 steps): 8 to 17 s each on 16 vCPUs (AMD EPYC), summing to 38 s.", "r²SCAN+rVV10 single point with band energies, 6 runs (12 atoms, 25 k-points, cell with vacuum): from 13 s (bands at 30 k-points) to 22 s (bands at 64 k-points) on 16 vCPUs (AMD EPYC), summing to 1.8 min.", "HSE06 single point with band energies (12 atoms, 36 k-points, bands at 6 k-points, cell with vacuum): 72 s on 32 vCPUs (AMD EPYC).", "HSE06 single point (12 atoms, 36 k-points, cell with vacuum): 3.5 min on 32 vCPUs (AMD EPYC).", "HSE06 single point (12 atoms, 60 k-points): 2.6 min on 16 vCPUs (AMD EPYC).", "HSE06 single point with band energies (12 atoms, 60 k-points, bands at 6 k-points): 3.9 min on 16 vCPUs (AMD EPYC).", "r²SCAN+rVV10+SOC single point with band energies, 2 runs (12 atoms, 36 k-points, cell with vacuum): 28 s (bands at 11 k-points) and 34 s (with a search for the band edges over many further k-points) on 16 vCPUs (AMD EPYC).", "Together these used 6.9 vCPU-hours."]}}